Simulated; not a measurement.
{"series": "CCCHO* → CCCO* + H*, on the clean faces of conductors", "what_changes": "the face", "about": "These values are gathered from the members' own records, and the series may have further members that aren't given here. A pair of members is compared in the methods that have both. The methods disagree on it if two put it in opposite orders, each by more than any stated margin, and it's otherwise too close to tell if one is within that margin. Signs are counted likewise. A percentage is null where the mean size is within the margin. Agreement between methods doesn't show that they're right.", "quantities": [{"quantity": "the reaction's energy, in eV", "methods_and_checks": ["Plane-wave PAW DFT. rev-vdW-DF2 made the structures and vibrations, from starts that learned potentials proposed, and r²SCAN+rVV10, optB88-vdW and RPBE are single points on those structures. optB88-vdW is close kin to rev-vdW-DF2, so their agreement shows little, and RPBE has no dispersion, so it binds large fragments too weakly. A star marks what is adsorbed. Each fragment is alone in its cell on a clean face, where a film that grows is crowded and rough. Energies are electronic, with no zero-point energy unless they say so. Against 9 binding energies of H, O and small molecules on Ru, Rh and Ir, derived from measurements, the mean absolute error was 0.33 eV (29% of the mean size) in rev-vdW-DF2, 0.49 (43%) in r²SCAN+rVV10, 0.33 (29%) in optB88-vdW and 0.29 (25%) in RPBE. In rev-vdW-DF2, all of them were too strong. RPBE's error is mostly that of NH₃ and two alkanes, which it binds too weakly or not at all. In rev-vdW-DF2, 7 differences between them of over 0.2 eV (0.61 on average) were 25% off, and 100% had the right sign. So rev-vdW-DF2 missed our pass mark (0.2 eV and 25%, with differences under 50% off and 85% right in sign). Trends between faces are barely tested. No measured case had a halogen, a precursor or a large ligand, or was on Mo or a compound."], "members": [{"member": "Cu(111)", "rev-vdW-DF2": 0.25, "r²SCAN+rVV10": 0.38, "optB88-vdW": 0.29, "RPBE": -0.09}, {"member": "Rh(100)", "rev-vdW-DF2": 0.11, "r²SCAN+rVV10": 0.14, "optB88-vdW": 0.1, "RPBE": -0.15}, {"member": "Rh(211)", "rev-vdW-DF2": -0.41, "r²SCAN+rVV10": -0.44, "optB88-vdW": -0.38, "RPBE": -0.67}, {"member": "Ru(10-15)", "rev-vdW-DF2": -0.12, "r²SCAN+rVV10": -0.09, "optB88-vdW": -0.1, "RPBE": -0.23}], "agreement": {"margin": 0.05, "all methods but RPBE": {"on_each_member's_sign": {"agree": 4, "disagree": 0}, "on_each_pair's_order": {"agree": 6, "disagree": 0}}, "all methods": {"on_each_member's_sign": {"agree": 2, "disagree": 2}, "on_each_pair's_order": {"agree": 6, "disagree": 0}}, "r²SCAN+rVV10 against rev-vdW-DF2": {"on_each_member's_sign": {"agree": 4, "disagree": 0}, "on_each_pair's_order": {"agree": 6, "disagree": 0}, "mean_difference": 0.04, "mean_absolute_difference_as_percent_of_the_mean_size": 24.7, "mean_absolute_difference_in_changes_between_members_as_percent_of_their_mean_size": 21.7}, "optB88-vdW against rev-vdW-DF2": {"on_each_member's_sign": {"agree": 4, "disagree": 0}, "on_each_pair's_order": {"agree": 6, "disagree": 0}, "mean_difference": 0.02, "mean_absolute_difference_as_percent_of_the_mean_size": 11.2, "mean_absolute_difference_in_changes_between_members_as_percent_of_their_mean_size": 7.2}, "RPBE against rev-vdW-DF2": {"on_each_member's_sign": {"agree": 2, "disagree": 2}, "on_each_pair's_order": {"agree": 6, "disagree": 0}, "mean_difference": -0.243, "mean_absolute_difference_as_percent_of_the_mean_size": 109.0, "mean_absolute_difference_in_changes_between_members_as_percent_of_their_mean_size": 31.2}}}, {"quantity": "the barrier, as the rise from the reactants to the highest of them, the top and the products, in eV", "methods_and_checks": ["Plane-wave PAW DFT. rev-vdW-DF2 made the structures and vibrations, from starts that learned potentials proposed, and r²SCAN+rVV10, optB88-vdW and RPBE are single points on those structures. optB88-vdW is close kin to rev-vdW-DF2, so their agreement shows little, and RPBE has no dispersion, so it binds large fragments too weakly. A star marks what is adsorbed. Each fragment is alone in its cell on a clean face, where a film that grows is crowded and rough. Energies are electronic, with no zero-point energy unless they say so. Against 15 barriers of small molecules on Ru, Rh, Ir and NiAl, derived from measurements (three are those of functionals that match molecular beams, one of them RPBE), the mean absolute error was 0.41 eV (46% of the mean size) in rev-vdW-DF2, 0.50 (55%) in r²SCAN+rVV10, 0.35 (39%) in optB88-vdW and 0.16 (18%) in RPBE. On average rev-vdW-DF2 put the 7 from the gas 0.56 eV (77%) too low, the 5 splittings on the surface 0.29 eV (31%) too low and the 3 recombinations 0.28 eV (22%) too high. In rev-vdW-DF2, 29 differences between them of over 0.2 eV (0.87 on average) were 58% off, and 86% had the right sign. So rev-vdW-DF2 missed our pass mark (0.2 eV and 25%, with differences under 50% off and 85% right in sign). RPBE met it. Trends between faces are barely tested. No measured case had a halogen, a precursor or a large ligand, or was on Mo or a silicide."], "members": [{"member": "Cu(111)", "rev-vdW-DF2": 1.12, "r²SCAN+rVV10": 1.25, "optB88-vdW": 1.17, "RPBE": 1.02}, {"member": "Rh(100)", "rev-vdW-DF2": 0.97, "r²SCAN+rVV10": 1.11, "optB88-vdW": 0.98, "RPBE": 0.71}, {"member": "Rh(211)", "rev-vdW-DF2": 0.44, "r²SCAN+rVV10": 0.47, "optB88-vdW": 0.48, "RPBE": 0.18}, {"member": "Ru(10-15)", "rev-vdW-DF2": 0.56, "r²SCAN+rVV10": 0.62, "optB88-vdW": 0.6, "RPBE": 0.46}], "agreement": {"margin": 0.05, "all methods but RPBE": {"on_each_member's_sign": {"agree": 4, "disagree": 0}, "on_each_pair's_order": {"agree": 6, "disagree": 0}}, "all methods": {"on_each_member's_sign": {"agree": 4, "disagree": 0}, "on_each_pair's_order": {"agree": 6, "disagree": 0}}, "r²SCAN+rVV10 against rev-vdW-DF2": {"on_each_member's_sign": {"agree": 4, "disagree": 0}, "on_each_pair's_order": {"agree": 6, "disagree": 0}, "mean_difference": 0.09, "mean_absolute_difference_as_percent_of_the_mean_size": 11.7, "mean_absolute_difference_in_changes_between_members_as_percent_of_their_mean_size": 16.3}, "optB88-vdW against rev-vdW-DF2": {"on_each_member's_sign": {"agree": 4, "disagree": 0}, "on_each_pair's_order": {"agree": 6, "disagree": 0}, "mean_difference": 0.035, "mean_absolute_difference_as_percent_of_the_mean_size": 4.5, "mean_absolute_difference_in_changes_between_members_as_percent_of_their_mean_size": 4.9}, "RPBE against rev-vdW-DF2": {"on_each_member's_sign": {"agree": 4, "disagree": 0}, "on_each_pair's_order": {"agree": 6, "disagree": 0}, "mean_difference": -0.18, "mean_absolute_difference_as_percent_of_the_mean_size": 23.3, "mean_absolute_difference_in_changes_between_members_as_percent_of_their_mean_size": 26.1}}}]}